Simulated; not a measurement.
{"formula": "La4PdIn", "space_group": "F-43m", "property": "phonon-limited electrical resistivity", "method": {"name": "An attempt at harmonic phonons and their coupling to each spin's electrons by linear response in PBEsol, without spin–orbit coupling", "program": "dft", "known_error": "It leaves out magnons and disorder of the spins, and in our tests it gave 0.24 to 0.79 times the measured resistivities of seven magnets that are ordered at 300 K, and Fe's current a polarisation of 21%, against 77% measured in a film (arXiv:2412.20531)."}, "notes": ["It's in PBEsol since we don't run r²SCAN's linear response on magnets."], "caution": "The crystal's structure or ground state is in some doubt; see the notes after the results.", "structure": {"cell": {"a": 14.444}, "sites": [["La", "16e", 0.1009, 0.1009, 0.1009], ["La", "24f", 0.3151, 0, 0], ["La", "24g", 0.5522, 0.25, 0.25], ["Pd", "16e", 0.8925, 0.8925, 0.8925], ["In", "16e", 0.3291, 0.3291, 0.3291]], "relaxed_in": "r²SCAN", "starting_structure": "a calculated one from the Alexandria database"}, "values": {"resistivity_300K_microohm_cm": null}, "ground_state": {"method": "r²SCAN", "program": "dft", "energy_above_hull_meV_per_atom": 17, "magnetic_order": "ferromagnetic"}, "notes_on_the_results": {"notes": ["No value is given. PBEsol loses its moments, so the response would be of another state than the ground state's. Either state may be the real one.", "The remaining notes are on the crystal's structure and ground state.", "DFT often gives a metal weak moments that the real one lacks, so this one's may not be real."]}, "run_times": {"this_property": ["PBEsol single point, 2 runs (24 atoms): 21 s (16 k-points, spin-polarised) and 53 s (5×5×5 k-mesh) on 4 vCPUs (Intel Xeon).", "PBEsol single point (24 atoms, 5×5×5 k-mesh, spin-polarised): 44 s on 16 vCPUs (Intel Xeon).", "PBEsol relaxation (24 atoms, 4×4×4 k-mesh, 5 steps): 35 s on 16 vCPUs (Intel Xeon).", "Together these used 26 vCPU-minutes."]}}